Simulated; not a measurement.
{"formula": "MgGeN2", "space_group": "I-42d", "property": "point defect", "of": {"defect": "interstitial H"}, "method": {"name": "r²SCAN supercell at one k-point, searched from several starting structures in PBEsol, corrected for its size, and set against HSE06's band edges", "program": "VASP 6.6.1, with our DFT code for the band edges and the permittivity, and pydefect 0.10.1 for the correction", "known_error": "Hydrogen's levels were 0.07 eV from measured ones on average in eight semiconductors, though in wide gaps it came out deep where a shallow state is also seen; formation energies were 0.5 eV off for Schottky and Frenkel pairs, nearly all in halides, and a like calculation of neutral oxygen vacancies was 0.8 eV off."}, "notes": ["Charges from +1 to −1 were calculated, in a supercell of 80 atoms whose images lie 9.8 Å apart. There, at one mean-value k-point, away from Γ, VASP relaxed ten defect structures with PBEsol, and then, with r²SCAN, the best at each charge that the defect held. A relaxation stops, often at its first step in the second functional, once it is predicted to gain under 4 meV more in the first or 8 meV in the second, and that gain is counted. One that runs out of steps may have up to 50 meV left. The size correction (after Kumagai and Oba) uses a static permittivity of 8.3 to 9.7 by axis.", "Only its likeliest places were calculated, so a lower one may have been missed. Only the nearest neighbours are listed, so longer bonds may be left out. HSE06 often makes so wide a gap too narrow, by a few tenths of an eV or, in the widest, by over 2 eV, so levels may lie further from one edge or both than is given, and one just inside the true gap may be missed. The edges' error also passes into the formation energies of charged states, and of those with a shallow or localised carrier.", "The remaining notes are on the crystal's structure and ground state.", "The gap in r²SCAN is typically 20 to 30% too narrow, by our tests."], "caution": "Some of these results are doubtful; see the notes after them.", "structure": {"cell": {"a": 4.681, "c": 8.559}, "sites": [["Mg", "4a", 0, 0, 0], ["Ge", "4b", 0, 0, 0.5], ["N", "8d", 0.2889, 0.25, 0.125]], "relaxed_in": "r²SCAN", "starting_structure": "a calculated one from the Alexandria database"}, "values": {"host_band_gap_eV": 3.96, "stable_charges": [1, -1], "transition_levels": [{"charges": "+1/-1", "above_valence_band_eV": 3.11, "below_conduction_band_eV": 0.85}], "formation_energy_with_fermi_level_at_valence_band_top_eV": {"+1": -0.67, "-1": 5.55}, "formation_energy_with_fermi_level_in_mid_gap_eV": 1.31, "growth_for_these_energies": {"favours_the_defect": "most", "chemical_potentials_from_elements_at_0_K_eV": {"H": -0.71}, "in_equilibrium_with": ["H₂ gas at 1000 K and 1 bar"]}}, "ground_state": {"method": "r²SCAN", "program": "our DFT code", "energy_above_hull_meV_per_atom": 27, "magnetic_order": "none"}, "notes_on_the_results": {"notes": ["Aligned by the mean electrostatic potential, HSE06's valence-band top lies 0.58 eV below r²SCAN's, and its conduction-band bottom 0.17 eV above r²SCAN's, whose gap is 3.21 eV with the supercell's settings. Unless it is said below, a deep level stays put while those edges move, so its depth changes by that edge's shift.", "The level (+1/−1) takes more than one electron at once (negative U), and there the charge 0 lies 0.70 eV higher with its electron self-trapped (and its self-interaction taken out).", "At a charge of +1, it has 1 N at 1.04 Å. At a charge of −1, it has 2 Mg at 1.85 Å and 2 Ge at 1.89 Å.", "These further numbers aren't settled. The distortion that traps the electron costs 2.09 eV, so that its light would peak at 1.72 eV.", "With the Fermi level at the valence-band top, the formation energy is 3.14 eV at a charge of 0. By these runs that charge is never stable.", "H₂ is taken as no richer than at 1000 K and 1 bar, and all else is at 0 K. With the Fermi level less than 0.67 eV above the valence-band top its energy is below zero, so it would form until it had pushed the Fermi level back.", "The remaining notes are on the crystal's structure and ground state.", "The crystal lies 27 meV per atom above another structure of this formula, one from the Materials Project in space group Pna2_1."]}, "run_times": {"this_property": ["Our DFT code, r²SCAN single point (8 atoms, 5×5×5 k-mesh): 5 s on 4 vCPUs (AMD EPYC).", "Our DFT code, HSE06 single point with band energies (8 atoms, 75 k-points, bands at 2 k-points): 18 s on 16 vCPUs (AMD EPYC).", "Our DFT code, r²SCAN single point with band energies (8 atoms, 6×6×6 k-mesh, bands at 4 k-points): 6 s on 4 vCPUs (AMD EPYC).", "Our DFT code, r²SCAN DFPT Γ-point phonons, permittivity and Born charges with their ground state (8 atoms, 5×5×5 k-mesh, further k-points of its own for the field's response): 35 s on 4 vCPUs (AMD EPYC).", "pydefect, finite-size charge corrections, 13 runs: 2 to 3 s each on 4 vCPUs (Intel Xeon), summing to 30 s.", "Its runs, timed or not, include those on the perfect crystal, and any on an element, but not those behind its hull of competing phases."]}}